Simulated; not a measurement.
{"material": "amorphous SiO₂/largely crystalline HfO₂ with an oxide layer of 75% Li and 25% Pr", "family": "dipole layers between amorphous silica and largely crystalline hafnia", "design": {"dopant": "Pr", "codopant": "Li", "share": 75}, "added_cations_1e14_per_cm2": {"Li": 5.44, "Pr": 1.81}, "method": "Learned potentials made this structure. NEP89 quenched the two films, and PET-MAD relaxed them, and then, with every mass set to 25 u, melted the middle of the stack at 5000 K, held it at 3200 K for 4.5 ps, cooled it to 1400 K in 9 ps and then to 100 K, and relaxed it. r²SCAN in our DFT code at 500 eV (PAW, Γ point, dipole correction) then relaxed it for up to 12 steps, towards 0.12 eV/Å. Atoms tagged 0 stayed where the potentials put them, and those tagged 2 moved as one body. The undoped stacks' and crystalline oxides' values were calculated beforehand in our DFT code, with the same PAW files. A threshold shift is the vacuum step of a blank, which is the same stack with a layer of HfO₂, less this stack's. The learned potential is poor for open 4f shells, so it melted La in place of Pr, and only the DFT relaxation tells the two apart. There Pr is trivalent, with its 4f electrons held in the core, so their levels are left out of the gap.", "check_against_measurements": "This method missed its check: for six elements, differences between mean shifts were 0.32 V off, where 0.25 was allowed and predicting no change gives 0.44. That supports a large change's direction, and not its size. The other quantities are unchecked. No measured shift was compared for Li. No measured shift was compared for Pr.", "limits": "There is no silicon channel, gate metal or fixed charge, and the layer was put at the interface by hand. The potentials have no explicit long-range electrostatics. PET-MAD's energies favour large dipoles more than r²SCAN's do, so it probably exaggerates differences between layers. The slab's free faces can set its gap. The melt's height is fixed by an assumed volume for each oxide, which the added thickness mostly repeats.", "note": "This is one small glass. Its step scatters from glass to glass by 0.6 to 1.2 V, depending on the layer, so only the mean of many is a prediction. A state's shares are as our DFT code divides it among the atoms, and another division would give other shares.", "caution": "Some of these results are doubtful; see the notes after them.", "zero_of_the_shifts": "The blank only adds HfO₂ to HfO₂, which should shift nothing, yet its vacuum step lies 0.26 ± 0.05 V from that of the stack with no layer, for an unknown cause. So the zero of these shifts is unsure by about that much, and those from the blank were mostly more negative than the measured ones.", "threshold_shift_of_all_cells_V": {"mean": -0.906, "standard_error": 0.068, "cells": 128, "mean_from_the_stack_with_no_layer": -0.641}, "r2SCAN": {"vacuum_step_hafnia_less_silica_eV": 0.463, "slab_gap_eV": 4.493, "highest_filled_state_shares": {"Si": 0.0, "O": 0.94, "Hf": 0.06, "Pr": 0.0, "Li": 0.0}, "lowest_empty_state_shares": {"Si": 0.03, "O": 0.49, "Hf": 0.38, "Pr": 0.06, "Li": 0.05}, "threshold_shift_V": -0.86, "largest_force_left_eV_per_angstrom": 0.287, "dopants": {"Li": {"effective_coordination_number": 3.12, "oxygen_bond_angstrom": 1.968, "share_of_its_oxygens_on_Si": 0.63, "share_of_its_oxygens_on_Hf": 0.53}, "Pr": {"effective_coordination_number": 4.81, "oxygen_bond_angstrom": 2.379, "share_of_its_oxygens_on_Si": 0.7, "share_of_its_oxygens_on_Hf": 0.5}}, "Si_O_Si_bridges": 40, "oxygens_on_one_Si": 16, "O_O_bonds": 0}, "structure_from_the_learned_potentials": {"cell_angstrom": [10.5, 10.5, 29.0], "elements": "Si O O Si Si Si Si O O Si Si O Si O O O O O O Si O O Si O O O O Si O Si O Si O O O O O O Si O O O Si O Si O Si Si O Si O Si Si O O Si O O O O O O O Si O Si O O O O O O O O O O Hf O O O O O O Hf Hf O Hf Hf Hf Hf O Hf O O Hf Hf Hf O O O O O O Hf Hf O O O O O O O Hf O O Hf O O O O O Hf O Hf O O O O O O O Hf O Hf O Hf Hf O O O Hf O Hf Hf Pr Pr O Li O Li O Li O O Li Li O Li", "tags": "11100111110010101000110110011010100010101011100001110010100110110111010111121121121111111211121121112122112111212211122121112212122112112111221111111111111111", "positions_angstrom": [[9.651, 8.576, 12.58], [3.329, 5.004, 10.71], [2.933, 7.57, 11.055], [3.596, 3.694, 6.714], [5.059, 10.08, 8.534], [5.915, 2.558, 11.553], [7.214, 6.106, 16.463], [0.195, 9.739, 12.144], [8.928, 3.045, 14.052], [0.62, 5.844, 12.972], [6.963, 6.134, 8.302], [6.933, 4.547, 8.592], [10.115, 0.501, 11.277], [4.485, 0.013, 5.324], [2.661, 1.685, 13.069], [4.47, 0.942, 7.838], [0.193, 7.392, 12.903], [0.477, 1.61, 7.981], [4.698, 9.013, 7.386], [1.615, 8.083, 7.173], [4.009, 9.261, 12.613], [10.5, 6.074, 9.386], [4.222, 6.594, 6.667], [8.852, 9.099, 13.876], [5.73, 0.97, 11.611], [10.227, 4.294, 7.323], [6.672, 10.283, 8.701], [3.43, 9.144, 11.113], [0.649, 1.724, 11.331], [5.058, 1.201, 6.321], [6.689, 6.835, 15.092], [3.952, 9.093, 5.923], [9.95, 10.394, 9.775], [4.401, 7.62, 5.386], [2.312, 8.982, 5.964], [0.42, 6.954, 7.101], [8.647, 6.794, 16.727], [8.428, 6.353, 7.599], [3.75, 3.641, 9.868], [5.656, 6.439, 7.41], [1.074, 3.537, 15.065], [4.059, 3.789, 8.262], [2.264, 1.411, 11.56], [2.998, 2.333, 10.454], [7.787, 3.465, 9.557], [4.502, 2.638, 5.87], [7.608, 0.792, 7.802], [0.862, 3.185, 7.798], [8.03, 2.126, 8.673], [7.44, 7.386, 11.132], [8.235, 1.202, 16.355], [0.224, 4.603, 10.122], [9.959, 5.845, 7.84], [2.048, 3.235, 6.698], [6.567, 8.456, 11.952], [10.395, 0.1, 8.235], [6.964, 7.126, 9.596], [1.39, 3.783, 9.225], [3.802, 5.15, 6.066], [2.377, 10.365, 10.961], [4.728, 6.238, 12.755], [8.996, 0.065, 7.373], [1.285, 6.122, 16.782], [3.395, 6.171, 11.861], [0.916, 9.347, 7.974], [10.03, 3.898, 14.89], [5.251, 3.283, 10.287], [4.479, 9.459, 9.901], [6.688, 1.162, 6.486], [0.456, 4.896, 11.662], [2.917, 7.122, 7.582], [7.416, 3.109, 11.124], [10.343, 9.04, 16.692], [0.986, 1.847, 17.075], [9.24, 7.501, 19.823], [6.844, 0.21, 23.676], [4.905, 4.12, 17.357], [8.933, 8.148, 11.162], [8.774, 5.987, 22.036], [9.383, 2.341, 18.686], [5.218, 9.604, 14.876], [10.038, 3.946, 21.295], [7.065, 4.478, 16.224], [5.823, 9.984, 12.908], [10.356, 7.211, 17.745], [10.397, 5.386, 18.745], [2.749, 1.62, 18.11], [5.154, 6.886, 19.209], [0.188, 2.308, 20.267], [5.372, 5.787, 22.546], [3.971, 7.782, 17.544], [5.772, 2.228, 20.498], [3.056, 10.468, 17.05], [3.684, 9.378, 22.504], [2.885, 9.09, 18.514], [10.417, 5.868, 20.724], [7.711, 7.565, 21.33], [4.133, 2.613, 19.321], [6.866, 9.475, 17.143], [5.56, 2.324, 16.53], [6.756, 4.788, 23.52], [6.249, 6.288, 17.714], [0.476, 7.488, 21.8], [5.604, 9.829, 22.486], [10.052, 0.507, 17.146], [6.51, 8.367, 19.811], [7.518, 2.653, 21.586], [6.216, 6.095, 20.763], [3.925, 5.249, 18.888], [3.829, 0.025, 19.574], [2.096, 2.45, 21.421], [3.614, 7.846, 20.142], [2.848, 0.522, 21.248], [6.17, 7.857, 22.656], [9.323, 3.918, 9.817], [7.291, 10.006, 19.003], [1.555, 3.392, 19.099], [6.49, 0.242, 20.869], [4.73, 4.074, 21.523], [6.487, 3.778, 18.856], [3.618, 6.518, 23.048], [3.035, 4.041, 20.495], [2.25, 5.913, 13.089], [7.766, 2.924, 17.621], [8.653, 9.244, 21.947], [9.997, 0.778, 21.391], [9.553, 3.934, 16.464], [9.009, 2.374, 23.625], [1.082, 8.318, 19.03], [1.945, 5.613, 21.013], [4.564, 1.264, 22.072], [0.998, 4.102, 17.242], [6.863, 0.796, 14.196], [8.286, 0.902, 22.506], [9.259, 10.102, 18.951], [10.337, 9.25, 20.64], [8.41, 4.029, 22.721], [6.697, 1.357, 18.662], [1.378, 0.698, 19.431], [3.014, 3.381, 17.013], [2.568, 7.645, 21.804], [1.563, 9.577, 21.552], [6.13, 0.465, 16.064], [8.822, 1.044, 14.034], [4.307, 7.386, 14.954], [6.856, 4.897, 13.554], [10.062, 5.337, 14.096], [8.103, 8.325, 15.569], [8.761, 0.863, 12.044], [0.188, 9.271, 14.909], [5.447, 3.225, 12.946], [1.557, 1.716, 14.742], [4.337, 5.405, 15.944], [7.691, 6.0, 11.862], [10.369, 8.1, 9.896], [3.712, 3.065, 13.656], [10.458, 0.612, 15.023], [3.056, 6.142, 17.343]]}, "structure_after_r2SCAN": {"cell_angstrom": [10.5, 10.5, 29.0], "elements": "Si O O Si Si Si Si O O Si Si O Si O O O O O O Si O O Si O O O O Si O Si O Si O O O O O O Si O O O Si O Si O Si Si O Si O Si Si O O Si O O O O O O O Si O Si O O O O O O O O O O Hf O O O O O O Hf Hf O Hf Hf Hf Hf O Hf O O Hf Hf Hf O O O O O O Hf Hf O O O O O O O Hf O O Hf O O O O O Hf O Hf O O O O O O O Hf O Hf O Hf Hf O O O Hf O Hf Hf Pr Pr O Li O Li O Li O O Li Li O Li", "tags": "11100111110010101000110110011010100010101011100001110010100110110111010111121121121111111211121121112122112111212211122121112212122112112111221111111111111111", "positions_angstrom": [[9.853, 8.294, 12.583], [3.467, 4.901, 10.647], [3.083, 7.502, 11.078], [3.596, 3.694, 6.714], [5.059, 10.08, 8.534], [5.997, 2.41, 11.542], [8.168, 5.683, 16.269], [0.332, 9.41, 11.928], [9.594, 2.597, 14.021], [0.903, 5.67, 13.004], [6.963, 6.134, 8.302], [6.933, 4.547, 8.592], [10.218, 0.302, 11.293], [4.485, 0.013, 5.324], [2.992, 1.59, 12.937], [4.47, 0.942, 7.838], [0.434, 7.216, 13.14], [0.477, 1.61, 7.981], [4.698, 9.013, 7.386], [1.615, 8.083, 7.173], [4.33, 9.199, 12.613], [10.53, 6.077, 9.367], [4.222, 6.594, 6.667], [9.105, 8.901, 13.868], [5.942, 0.821, 11.576], [10.227, 4.294, 7.323], [6.672, 10.283, 8.701], [3.635, 9.059, 11.174], [0.767, 1.506, 11.42], [5.058, 1.201, 6.321], [7.593, 6.37, 14.905], [3.952, 9.093, 5.923], [9.947, 10.347, 9.757], [4.401, 7.62, 5.386], [2.312, 8.982, 5.964], [0.42, 6.954, 7.101], [9.517, 6.484, 16.626], [8.428, 6.353, 7.599], [3.831, 3.521, 9.848], [5.656, 6.439, 7.41], [1.803, 3.249, 14.837], [4.059, 3.789, 8.262], [2.414, 1.286, 11.507], [2.982, 2.224, 10.307], [7.795, 3.464, 9.558], [4.502, 2.638, 5.87], [7.608, 0.792, 7.802], [0.862, 3.185, 7.798], [8.03, 2.126, 8.673], [7.578, 7.062, 11.23], [9.085, 0.632, 16.282], [0.241, 4.614, 10.102], [9.959, 5.845, 7.84], [2.048, 3.235, 6.698], [6.833, 8.23, 12.038], [10.395, 0.1, 8.235], [7.02, 6.988, 9.685], [1.39, 3.783, 9.225], [3.802, 5.15, 6.066], [2.53, 10.227, 10.993], [4.962, 6.155, 12.55], [8.996, 0.065, 7.373], [2.19, 5.698, 16.554], [3.588, 6.076, 11.777], [0.916, 9.347, 7.974], [10.714, 3.474, 14.801], [5.31, 3.034, 10.227], [4.582, 9.384, 9.89], [6.688, 1.162, 6.486], [0.556, 4.892, 11.629], [2.917, 7.122, 7.582], [7.493, 3.008, 11.123], [11.639, 8.61, 16.506], [1.997, 1.319, 16.686], [10.226, 6.94, 19.623], [7.827, -0.342, 23.453], [5.904, 3.767, 17.096], [9.133, 7.716, 11.236], [9.757, 5.434, 21.812], [10.354, 1.678, 18.482], [5.864, 9.13, 14.78], [11.021, 3.394, 21.071], [8.086, 4.051, 16.059], [6.209, 9.86, 12.881], [11.298, 6.814, 17.568], [11.388, 4.916, 18.513], [3.702, 1.299, 17.798], [6.105, 6.408, 19.015], [1.165, 1.768, 20.055], [6.355, 5.234, 22.322], [4.83, 7.336, 17.282], [6.736, 1.685, 20.29], [4.567, 10.219, 16.934], [4.668, 8.826, 22.28], [3.833, 8.654, 18.34], [11.405, 5.322, 20.508], [8.694, 7.012, 21.106], [5.053, 2.036, 19.145], [7.597, 8.974, 16.96], [6.573, 1.989, 16.452], [7.74, 4.236, 23.296], [7.09, 5.75, 17.46], [1.46, 6.935, 21.576], [6.587, 9.277, 22.262], [11.013, 0.023, 16.915], [7.521, 7.824, 19.564], [8.501, 2.101, 21.363], [7.151, 5.577, 20.525], [4.899, 4.751, 18.686], [4.916, -0.688, 19.51], [3.079, 1.897, 21.197], [4.518, 7.299, 19.874], [3.832, -0.031, 21.025], [7.153, 7.305, 22.432], [9.322, 3.953, 9.825], [8.248, 9.487, 18.767], [2.486, 2.869, 18.855], [7.473, -0.31, 20.645], [5.713, 3.521, 21.299], [7.49, 3.268, 18.735], [4.601, 5.966, 22.824], [4.018, 3.494, 20.288], [2.512, 5.719, 13.02], [8.653, 2.38, 17.447], [9.636, 8.692, 21.724], [10.98, 0.226, 21.168], [10.426, 3.368, 16.418], [9.992, 1.821, 23.402], [2.06, 7.801, 18.881], [2.928, 5.06, 20.79], [5.548, 0.712, 21.849], [1.892, 3.721, 17.039], [7.251, 0.591, 14.28], [9.269, 0.35, 22.283], [10.223, 9.461, 18.667], [11.311, 8.69, 20.447], [9.394, 3.477, 22.497], [7.528, 0.802, 18.458], [2.47, 0.151, 19.083], [3.932, 3.065, 16.779], [3.551, 7.093, 21.58], [2.546, 9.024, 21.328], [6.537, -0.039, 16.154], [9.263, 0.581, 14.158], [5.219, 6.924, 14.691], [7.447, 4.209, 13.6], [10.505, 4.968, 14.151], [8.481, 8.025, 15.45], [8.894, 0.572, 12.131], [1.03, 8.764, 14.665], [5.601, 3.084, 12.938], [2.113, 1.317, 14.59], [5.422, 4.808, 15.501], [7.765, 5.664, 11.934], [10.472, 8.164, 9.952], [3.778, 3.098, 13.743], [11.111, 0.107, 14.806], [3.934, 5.706, 17.179]]}, "notes_on_the_results": {"known_limit": "Where our DFT code holds a lanthanide's 4f shell in the core, it uses pslibrary's PAW files with an added f projector. That projector was set by agreement with VASP, so a repeat in VASP isn't wholly independent. "}, "run_times": ["melt and quench of 2 cells with the learned potential PET-MAD, 64 runs (158 atoms): 2,025 to 6,160 s each on 4 vCPUs (AMD EPYC, Intel Xeon).", "r²SCAN relaxation in our DFT code, 128 runs (158 atoms): 114 to 981 s each on 16 vCPUs (AMD EPYC, Intel Xeon).", "HSE06 single point in our DFT code, 4 runs (158 atoms): 711 to 928 s each on 16 vCPUs (Intel Xeon)."]}